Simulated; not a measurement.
{"material": "amorphous Si₇₄Ti₂₁Ge₅ oxide", "family": "silicate glasses and oxynitrides", "design": {"base": "Si", "second": "Ti", "second_percent": 21, "third": "Ge", "third_percent": 5, "fourth": null, "fourth_percent": 0, "nitrogen": 0}, "nominal_atomic_percent": {"Ge": 1.67, "O": 66.67, "Si": 24.67, "Ti": 7.0}, "method": "One cell of this glass, which learned potentials quenched from the melt and DFT then relaxed. One cell's values scatter about the glass's. Springs kept the hot anions from pairing. So fast a quench leaves more disorder than a real glass has, and the composition may really crystallise or unmix. VASP then calculated the cells in r²SCAN+rVV10 at one k-point, without spin. A cell counts as relaxed if no force is over 0.15 eV/Å. A learned potential proposes how the ions follow a strain or a field, and directions in which it slides are pinned. That can leave one cell's modulus a fifth too high. The moduli are Voigt's averages, an upper bound. Neighbours are counted within 1.32 times the cation's usual distance to its three nearest anions, and their means are over the cations. The mean bond length averages each kind of bond's median. The formation energy is from the elements' crystals and molecules, whose runs had their own cutoff and k-meshes, with no correction. The electrons' responses are plain r²SCAN's. The spectrum is of independent electrons on a finer mesh, with the empty bands raised by HSE06's shift. Tauc's line is fitted where α is 30,000 to 200,000 per cm, and no gap is given where it ends well below the cells' lowest transitions. The index is at 633 nm, from ε∞ in a finite field, with that spectrum's dispersion.", "check_against_measurements": {"summary": "Against measurements on dense films and bulk glasses of oxides and oxynitrides, this method's mean error, and its root-mean-square error in a change, were: density 1% low and 5% (45 cases); Young's modulus 18% low and 21% (29 cases); index 1% high and 3% (34 cases); dielectric constant κ 3% low and 37% (76 cases); Tauc gap 13% low and 23% (31 cases, and 1 with no value). Over amorphous materials of all sorts, they were 1% high and 2% for 50 bond lengths, and 1% high and 13% for 53 coordination numbers. No formation energy or thermal conductivity was compared.", "properties": {"density": {"bar": "met", "least_change_taken_as_resolved": "12%"}, "Young's modulus": {"bar": "missed, with an error in a change of 21% (23% among films), against a bar of 11% and 64% for predicting no change", "least_change_taken_as_resolved": "26%"}, "refractive index": {"bar": "missed, with an error in a change of 4.1% among films, against a bar of 3.5% and 19% for predicting no change", "least_change_taken_as_resolved": "7%"}, "dielectric constant κ": {"bar": "missed, with an error in a change of 37% (45% among films), against a bar of 15% and 90% for predicting no change", "least_change_taken_as_resolved": "57%"}, "Tauc gap": {"bar": "missed, with an error in a change of 23%, against a bar of 9% and 39% for predicting no change", "least_change_taken_as_resolved": "26%"}, "mean bond length": {"bar": "missed, with an error in a change of 2.7% among films, against a bar of 2% and 22% for predicting no change", "least_change_taken_as_resolved": "4%"}, "mean coordination number": {"bar": "missed, with an error in a change of 13% (15% among films), against a bar of 10% and 69% for predicting no change", "least_change_taken_as_resolved": "17%"}}}, "atoms_in_the_cell": {"Ge": 2, "O": 66, "Si": 24, "Ti": 7}, "density_g_per_cm3": 2.572, "youngs_modulus_gpa": 75.864, "mean_coordination": 4.242, "mean_bond_length_angstrom": 1.694, "formation_energy_ev_per_atom": -2.927, "static_dielectric_constant": 5.483, "refractive_index": 1.62, "tauc_gap_ev": 4.936, "bulk_modulus_gpa": 42.577, "shear_modulus_gpa": 31.53, "electronic_dielectric_constant": 2.564, "hse06_gap_between_levels_at_gamma_ev": 4.984, "failures": [], "structure_from_the_learned_potential": {"cubic_cell_side_angstrom": 11.266, "positions_angstrom": {"Ge": [[4.86, 10.744, 5.358], [3.254, 8.946, 0.543]], "O": [[1.899, 10.976, 2.189], [8.641, 9.831, 0.522], [5.791, 5.942, 9.093], [11.217, 11.169, 9.138], [1.826, 8.248, 1.372], [3.751, 8.942, 8.142], [3.588, 9.057, 2.919], [7.17, 5.469, 5.071], [7.82, 5.107, 10.391], [1.453, 6.295, 10.922], [0.297, 9.947, 6.797], [6.617, 10.643, 4.965], [4.573, 2.642, 2.968], [7.929, 2.99, 0.647], [0.064, 0.445, 5.005], [3.819, 7.497, 10.986], [1.32, 9.546, 4.324], [4.778, 11.106, 7.057], [2.779, 6.58, 8.713], [8.662, 9.449, 7.392], [5.731, 4.266, 0.953], [9.943, 1.57, 7.596], [2.915, 6.98, 4.255], [1.878, 7.599, 6.566], [8.722, 0.383, 5.535], [3.463, 11.214, 4.335], [8.725, 0.404, 9.772], [2.782, 4.131, 1.567], [0.852, 3.674, 3.312], [0.713, 5.611, 4.952], [2.327, 10.223, 10.972], [4.659, 9.986, 0.746], [9.831, 8.848, 9.744], [3.71, 4.849, 10.283], [7.582, 2.916, 5.842], [9.477, 4.795, 5.728], [4.952, 4.004, 5.182], [4.34, 1.505, 0.441], [7.302, 8.054, 5.539], [7.673, 4.82, 7.67], [2.894, 2.501, 5.053], [1.268, 8.804, 8.816], [4.537, 11.122, 9.6], [7.476, 1.722, 3.146], [8.141, 7.164, 8.668], [5.493, 7.192, 3.808], [9.318, 4.476, 2.729], [11.122, 10.262, 0.545], [2.792, 5.124, 6.076], [5.36, 1.417, 5.132], [9.698, 2.564, 4.192], [10.121, 1.768, 1.481], [0.347, 3.745, 0.662], [5.144, 6.38, 6.287], [6.57, 0.226, 11.249], [0.264, 3.068, 5.888], [10.489, 2.264, 10.087], [2.329, 11.113, 8.068], [4.419, 8.983, 5.351], [0.741, 5.913, 2.064], [4.463, 4.141, 7.772], [10.595, 7.731, 0.699], [1.156, 1.275, 0.294], [7.283, 9.504, 9.604], [9.913, 9.387, 4.855], [5.941, 3.419, 9.873]], "Si": [[4.952, 0.094, 11.144], [7.942, 4.476, 6.107], [1.974, 6.467, 5.447], [3.855, 10.573, 8.254], [2.944, 6.3, 10.298], [6.322, 6.825, 5.181], [4.42, 4.936, 6.373], [0.799, 7.08, 0.937], [8.482, 8.724, 8.832], [1.281, 10.987, 0.681], [4.424, 2.6, 4.56], [6.917, 3.943, 11.125], [0.071, 10.095, 5.214], [10.061, 9.147, 0.072], [10.056, 1.046, 9.109], [2.522, 10.232, 3.461], [11.128, 2.252, 0.298], [0.933, 10.296, 8.231], [7.794, 10.66, 10.642], [1.219, 4.371, 1.858], [2.442, 7.997, 8.04], [7.408, 5.777, 8.955], [4.953, 4.556, 9.253], [4.134, 8.035, 4.076]], "Ti": [[1.602, 3.75, 5.074], [8.257, 9.639, 5.654], [7.271, 1.352, 4.867], [10.309, 4.319, 4.198], [8.783, 2.707, 2.257], [4.317, 3.152, 1.285], [10.2, 1.598, 5.766]]}}, "structure_relaxed_by_dft": {"cubic_cell_side_angstrom": 11.258, "positions_angstrom": {"Ge": [[4.87, 10.727, 5.35], [3.255, 8.937, 0.61]], "O": [[1.89, 10.962, 2.179], [8.613, 9.836, 0.524], [5.774, 5.936, 9.089], [11.194, 11.168, 9.115], [1.79, 8.242, 1.404], [3.748, 8.946, 8.164], [3.588, 9.033, 2.882], [7.176, 5.434, 5.042], [7.814, 5.115, 10.375], [1.441, 6.295, 10.941], [0.286, 9.952, 6.773], [6.636, 10.617, 4.974], [4.614, 2.646, 2.965], [7.933, 2.987, 0.643], [0.063, 0.451, 4.966], [3.816, 7.479, 11.046], [1.329, 9.528, 4.32], [4.771, 11.091, 7.049], [2.784, 6.59, 8.742], [8.649, 9.466, 7.377], [5.745, 4.294, 0.971], [9.897, 1.574, 7.578], [2.919, 6.958, 4.236], [1.909, 7.587, 6.56], [8.746, 0.37, 5.492], [3.482, 11.194, 4.304], [8.711, 0.416, 9.77], [2.798, 4.173, 1.611], [0.841, 3.662, 3.329], [0.714, 5.597, 4.952], [2.317, 10.176, 10.968], [4.644, 10.021, 0.764], [9.798, 8.847, 9.738], [3.702, 4.845, 10.303], [7.62, 2.893, 5.833], [9.49, 4.786, 5.721], [4.974, 3.977, 5.203], [4.326, 1.545, 0.443], [7.313, 8.024, 5.515], [7.657, 4.822, 7.651], [2.9, 2.491, 5.023], [1.247, 8.798, 8.797], [4.518, 11.154, 9.601], [7.488, 1.716, 3.142], [8.103, 7.179, 8.64], [5.493, 7.159, 3.787], [9.28, 4.486, 2.705], [11.097, 10.262, 0.532], [2.804, 5.114, 6.063], [5.37, 1.395, 5.127], [9.741, 2.588, 4.174], [10.129, 1.766, 1.482], [0.375, 3.733, 0.671], [5.161, 6.36, 6.279], [6.556, 0.256, 11.25], [0.299, 3.046, 5.955], [10.483, 2.269, 10.076], [2.318, 11.109, 8.059], [4.417, 8.967, 5.325], [0.703, 5.902, 2.083], [4.447, 4.134, 7.784], [10.556, 7.728, 0.709], [1.162, 1.263, 0.272], [7.255, 9.519, 9.596], [9.91, 9.368, 4.82], [5.936, 3.417, 9.886]], "Si": [[4.937, 0.127, 11.147], [7.951, 4.462, 6.098], [1.981, 6.455, 5.438], [3.849, 10.58, 8.259], [2.938, 6.3, 10.327], [6.331, 6.796, 5.159], [4.426, 4.92, 6.379], [0.768, 7.077, 0.959], [8.452, 8.737, 8.817], [1.275, 10.967, 0.666], [4.441, 2.587, 4.554], [6.921, 3.953, 11.127], [0.067, 10.091, 5.189], [10.031, 9.144, 0.077], [10.035, 1.054, 9.094], [2.522, 10.217, 3.445], [11.135, 2.248, 0.291], [0.919, 10.292, 8.213], [7.77, 10.674, 10.639], [1.224, 4.369, 1.88], [2.443, 7.995, 8.046], [7.393, 5.783, 8.938], [4.937, 4.549, 9.265], [4.139, 8.014, 4.054]], "Ti": [[1.602, 3.726, 5.095], [8.256, 9.614, 5.63], [7.291, 1.331, 4.861], [10.292, 4.361, 4.159], [8.784, 2.702, 2.252], [4.327, 3.181, 1.296], [10.208, 1.61, 5.751]]}}, "run_times": ["melt and quench on the learned potential PET-MAD-S 1.6 (with VASP's single points, to correct its pressure), 6 runs (99 to 102 atoms): 4,801 to 10,071 s each on 4 vCPUs (AMD EPYC).", "r²SCAN+rVV10 relaxation in VASP, 6 runs (99 to 102 atoms): 444 to 1,312 s each on 16 vCPUs (AMD EPYC).", "r²SCAN response to a field in VASP, 4 runs (99 to 102 atoms): 1,131 to 2,720 s each on 16 vCPUs (AMD EPYC).", "r²SCAN+rVV10 force constants in VASP, 4 runs (99 to 102 atoms): 730 to 1,792 s each on 16 vCPUs (AMD EPYC, Intel Xeon).", "r²SCAN+rVV10 elastic constants in VASP, 6 runs (99 to 102 atoms): 1,457 to 2,369 s each on 16 vCPUs (AMD EPYC, Intel Xeon).", "HSE06 levels in VASP, 4 runs (99 to 102 atoms): 135 to 252 s each on 16 vCPUs (AMD EPYC, Intel Xeon).", "r²SCAN optical spectrum in VASP, 4 runs (99 to 102 atoms): 304 to 848 s each on 16 vCPUs (AMD EPYC).", "r²SCAN response to a field in VASP (again, by damped steps, as the Born charges had missed their sum rule) (99 atoms): 2,558 s on 16 vCPUs (AMD EPYC)."]}